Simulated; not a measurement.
{"material": "amorphous Co₅₇Ni₂₇Y₁₆", "nominal_atomic_percent": {"Co": 57.0, "Ni": 27.0, "Y": 16.0}, "how_its_cells_were_made": "The learned potential PET-OMat-S 1.0 cooled 4 melts of about 100 atoms (starting temperature 1700 to 2000 K) at 13 to 16 K/ps, with its pressure corrected to DFT's, to 45% of their starting temperature, and then to 300 K in a few ps. VASP, in r²SCAN at one k-point, with collinear spin from a ferromagnetic start, then relaxed each glass's atoms and volume at 0 K. So fast a quench leaves more disorder than a real glass has, and the composition may really crystallise or unmix.", "cell": "Number 4 of 4. One cell's values scatter about the glass's.", "atoms_in_the_cell": {"Co": 58, "Ni": 27, "Y": 16}, "structure": {"method": "A learned potential's quench, relaxed in r²SCAN by VASP.", "cubic_cell_side_angstrom": 11.129, "positions_angstrom": {"Co": [[5.4, 5.11, 5.71], [3.16, 0.77, 6.8], [0.83, 0.66, 6.14], [8.48, 6.75, 0.29], [6.29, 6.56, 7.9], [1.22, 7.15, 6.58], [4.41, 11.1, 8.81], [0.99, 8.51, 8.72], [9.64, 0.74, 5.54], [9.88, 5.13, 10.55], [10.06, 9.33, 9.43], [4.78, 0.68, 4.92], [8.61, 9.78, 5.76], [11.12, 7.28, 10.51], [8.28, 0.46, 7.53], [0.13, 0.78, 3.93], [8.19, 3.41, 11.02], [6.63, 7.49, 10.04], [10.36, 10.47, 7.37], [8.1, 2.77, 8.75], [2.44, 7.51, 10.78], [10.51, 6.31, 1.48], [4.44, 7.03, 9.55], [5.42, 9.78, 2.02], [6.75, 10.73, 8.98], [7.39, 9.24, 3.54], [9.47, 4.3, 7.64], [2.89, 8.27, 5.26], [3.36, 6.08, 1.5], [1.59, 9.66, 6.75], [8.91, 7.59, 4.79], [3.21, 9.51, 0.83], [3.06, 8.79, 3.03], [8.47, 1.76, 1.62], [4.01, 9.83, 6.62], [6.97, 8.07, 5.88], [6.47, 0.61, 3.05], [6.3, 10.23, 6.58], [1.38, 7.86, 1.62], [7.95, 9.37, 10.35], [5.49, 9.71, 10.72], [8.48, 6.47, 7.08], [10.52, 0.55, 1.77], [10.43, 6.1, 5.87], [8.2, 2.55, 6.33], [4.86, 7.44, 6.22], [7.29, 0.6, 5.15], [1.77, 6.27, 9.01], [3.74, 0.02, 2.66], [7.0, 4.41, 7.25], [3.26, 9.27, 9.57], [6.98, 8.29, 1.2], [7.86, 5.22, 9.31], [7.95, 8.91, 7.91], [5.03, 9.59, 4.45], [5.41, 8.81, 8.31], [10.22, 8.2, 7.07], [9.01, 7.27, 9.25]], "Ni": [[8.26, 7.01, 2.64], [2.51, 10.77, 4.63], [10.32, 1.91, 7.64], [8.92, 11.04, 3.41], [4.71, 7.74, 0.73], [3.43, 0.41, 11.01], [1.92, 1.52, 2.74], [3.45, 5.1, 10.43], [1.79, 2.55, 7.26], [3.14, 7.81, 7.72], [8.48, 2.28, 3.87], [4.7, 2.09, 2.82], [4.77, 4.47, 3.32], [6.74, 3.16, 2.37], [1.28, 5.49, 0.4], [3.65, 2.31, 9.36], [3.13, 5.87, 5.64], [10.76, 6.11, 8.28], [7.62, 10.64, 1.25], [6.09, 2.78, 4.7], [0.95, 9.61, 10.98], [5.84, 3.8, 9.51], [10.12, 5.78, 3.63], [1.39, 10.35, 2.19], [1.16, 1.14, 0.4], [1.2, 4.83, 6.81], [8.65, 4.7, 1.84]], "Y": [[1.65, 5.97, 3.58], [0.82, 3.57, 9.49], [3.83, 4.73, 7.87], [10.77, 3.31, 5.26], [9.83, 9.04, 1.4], [6.09, 5.21, 0.66], [3.12, 3.17, 1.02], [9.48, 0.83, 10.27], [5.98, 1.47, 0.01], [5.67, 1.91, 7.38], [7.81, 4.92, 4.52], [5.29, 7.07, 3.47], [1.47, 0.3, 8.99], [0.14, 9.1, 4.47], [3.06, 2.92, 4.84], [10.88, 3.33, 1.76]]}}, "density": {"method": "The volume that VASP's r²SCAN gave after the learned potential's quench.", "known_error": "Against 31 measured amorphous metals it was 3% high on average, and its root-mean-square error in a change was 9%.", "g_per_cm3": 7.74}}